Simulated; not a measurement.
{"material": "amorphous C₈₀H₂₀ at 2.796 g/cm³", "family": "covalent amorphous films", "design": {"base": "C", "second": "H", "second_percent": 20, "third": null, "third_percent": 0, "fourth": null, "fourth_percent": 0, "packing": 92}, "nominal_atomic_percent": {"C": 80.0, "H": 20.0}, "method": "Learned potentials (NEPs) cooled 6 melts of about 117 atoms (starting temperature 4000 K) at 8.8 to 140 K/ps, at the design's density. Of several coolings of each, the amorphous one of lowest energy was annealed by the learned potential PET-MAD. The amorphous ones were 6 from NEP89. r²SCAN+rVV10 then relaxed each glass's atoms at 0 K. Springs hindered gas molecules from forming while it was hot, and where there is Si they also hinder any O from bonding to C or H. The density is an input. So fast a quench leaves far more dangling bonds than a real film has, and the composition may really crystallise or unmix. VASP then calculated the cells in r²SCAN+rVV10 at one k-point, without spin. A cell counts as relaxed if no force is over 0.15 eV/Å. A learned potential proposes how the ions follow a strain or a field, and directions in which it slides are pinned. That can leave one cell's modulus a fifth too high. The moduli are Voigt's averages, an upper bound. Neighbours are counted within 0.4 Å of the sum of their covalent radii but not across four-membered rings, and their means are over the atoms other than hydrogen. The mean bond length averages each kind of bond's median, and leaves out bonds to hydrogen. The formation energy is from the elements' crystals and molecules, whose runs had their own cutoff and k-meshes, with no correction. The electrons' responses are plain r²SCAN's. The spectrum is of independent electrons on a finer mesh, with the empty bands raised by HSE06's shift. The index is at 633 nm, from ε∞ in a finite field, with that spectrum's dispersion. A defect's absorption can pull a cell's index below √ε∞.", "check_against_measurements": {"summary": "Against measurements on deposited films, at their measured densities, this method's mean error, and its root-mean-square error in a change, were: Young's modulus 15% high and 31% (9 cases, and 4 with no value); index 31% high and 76% (10 cases, and 7 with no value); dielectric constant κ 4% low and 23% (13 cases, and 1 with no value). Over amorphous materials of all sorts, they were 1% high and 2% for 50 bond lengths, and 1% high and 13% for 53 coordination numbers. The index did no better than predicting no change. No formation energy or thermal conductivity was compared.", "properties": {"Young's modulus": {"bar": "missed, with an error in a change of 31%, against a bar of 22% and 143% for predicting no change", "least_change_taken_as_resolved": "37%"}, "dielectric constant κ": {"bar": "missed, with an error in a change of 23%, against a bar of 15% and 40% for predicting no change", "least_change_taken_as_resolved": "27%"}, "mean bond length": {"bar": "missed, with an error in a change of 2.7% among films, against a bar of 2% and 22% for predicting no change", "least_change_taken_as_resolved": "4%"}, "mean coordination number": {"bar": "missed, with an error in a change of 13% (15% among films), against a bar of 10% and 69% for predicting no change", "least_change_taken_as_resolved": "17%"}}, "failed": {"refractive index": "an error in a change of 76%, against a bar of 3.5% and 18% for predicting no change"}}, "density_g_per_cm3": {"mean": 2.796, "standard_error": 0.0, "cells": 6}, "youngs_modulus_gpa": {"mean": 543.965, "standard_error": 12.615, "cells": 6}, "mean_coordination": {"mean": 3.642, "standard_error": 0.019, "cells": 6}, "mean_bond_length_angstrom": {"mean": 1.506, "standard_error": 0.002, "cells": 6}, "formation_energy_ev_per_atom": {"mean": 0.421, "standard_error": 0.024, "cells": 6}, "pressure_gpa": {"mean": 17.131, "standard_error": 1.347, "cells": 6}, "reuss_lower_bound_on_youngs_modulus_gpa": 519.609, "neighbours": {"C": {"C": {"number": 3.39, "median_distance_angstrom": 1.506}, "H": {"number": 0.251, "median_distance_angstrom": 1.08}}, "H": {"C": {"number": 1.007, "median_distance_angstrom": 1.08}}}, "notes_on_the_results": {"remarks": ["Cell 1 gave no response to a field. Its gap in r²SCAN is under 0.25 eV, which is too narrow for a finite field.", "Cell 2 gave no response to a field. Its gap in r²SCAN is under 0.25 eV, which is too narrow for a finite field.", "Cell 3 gave no response to a field. Its ε∞ was very uneven or far too large, as a level in the gap can make it, and is left out.", "Cell 4 gave no response to a field. Its gap in r²SCAN is under 0.25 eV, which is too narrow for a finite field.", "HSE06's highest filled and lowest empty levels at Γ, which may be a defect's, lie 0.31, 0.41, 0.96, 0.49 eV apart in the cells. It puts the six levels on each side of the gap 0.68 eV further apart, on average, than r²SCAN does."]}, "run_times": ["melt and quenches on learned NEPs in LAMMPS, and an anneal on PET-MAD-S 1.6, 6 runs (113 to 119 atoms): 4,083 to 4,361 s each on 4 vCPUs (Intel Xeon).", "r²SCAN+rVV10 relaxation in VASP, 6 runs (113 to 119 atoms): 299 to 3,768 s each on 16 vCPUs (AMD EPYC).", "r²SCAN response to a field in VASP, with no result, 3 runs: 25 to 49 s each on 16 vCPUs (Intel Xeon).", "r²SCAN+rVV10 elastic constants in VASP, 6 runs (113 to 119 atoms): 377 to 1,240 s each on 16 vCPUs (AMD EPYC, Intel Xeon).", "HSE06 levels in VASP, 4 runs (113 to 119 atoms): 72 to 597 s each on 16 vCPUs (AMD EPYC, Intel Xeon).", "r²SCAN optical spectrum in VASP, 4 runs (113 to 119 atoms): 299 to 668 s each on 16 vCPUs (AMD EPYC, Intel Xeon).", "r²SCAN response to a field in VASP (113 atoms): 1,579 s on 16 vCPUs (AMD EPYC).", "r²SCAN+rVV10 force constants in VASP (113 atoms): 243 s on 16 vCPUs (Intel Xeon)."]}